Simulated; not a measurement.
{"formula": "W4Ni2C", "space_group": "Fd-3m", "property": "optical response and colour of a metal", "method": {"name": "r²SCAN", "program": "dft", "known_error": "In our tests on 21 metals, its reflectance near 633 nm missed the measured one by 4 percentage points in the median, but by 19 to 28 in copper, TiN and AuAl₂, and in an earlier test by 38 in VN."}, "notes": ["The spectrum is that of independent particles, without local fields or spin–orbit coupling. The free electrons' damping isn't calculated, but taken as 0.1 eV. The transitions between bands are smeared by 0.1 eV, and their lifetimes, which would smooth peaks and dips, are left out.", "A reflectance is a flat surface's at normal incidence, and the colour is that of its mirror reflection in daylight. They and ε are means over polarisations. The film is free-standing and has that mean ε, and the sunlight is AM1.5G. The sphere is far smaller than the wavelength, and a value for a range is a mean over photon energy.", "The lowest plasmon is taken as the first energy at which ε₁ rises through zero with an ε₂ under 2, or under 5 if that zero is sharp."], "values": {"unscreened_plasma_energy_of_free_electrons_eV": 3.66, "lowest_plasmon_eV": null, "interband_onset_eV": null, "reflectance_percent": {"450 nm": 52, "550 nm": 56, "633 nm": 57, "650 nm": 57}, "permittivity_at_633_nm": {"ε1": 5.1, "ε2": 29}, "interband_ε2": {"0.5 eV": 55, "0.75 eV": 46, "1 eV": 41, "1.25 eV": 34, "1.5 eV": 32, "2 eV": 28, "3 eV": 20, "5 eV": 14}, "colour_CIELAB": {"L*": 79, "a*": 0, "b*": 4, "C*": 4}, "sunlight_absorbed_by_an_opaque_piece_percent": 42, "daylight_through_a_10_nm_film_percent": 17, "absorption_of_a_small_sphere_in_water_um2_per_um3": {"400 to 700 nm": 10, "700 to 1350 nm": 3.8}, "mean_interband_ε2_from_800_to_2500_nm": 40}, "structure": {"origin_choice": 2, "cell": {"a": 11.246}, "sites": [["W", "16c", 0, 0, 0], ["W", "48f", 0.4339, 0.125, 0.125], ["Ni", "32e", 0.208, 0.208, 0.208], ["C", "16d", 0.5, 0.5, 0.5]], "relaxed_in": "r²SCAN", "starting_structure": "a calculated one from the Materials Project"}, "ground_state": {"method": "r²SCAN", "program": "dft", "energy_above_hull_meV_per_atom": 2, "magnetic_order": "none"}, "notes_on_the_results": {"notes": ["The mean ε₁ first rises through zero at 0.68 eV, but with an ε₂ of 48 that is too damped to count as a plasmon. The mean ε has no plasmon up to 24 eV.", "The mean ε₂ of the transitions between bands is already over 1 at 0.3 eV, the lowest energy that is looked at, so no onset is given.", "The absorption of a small sphere of it in water has no strong, clear peak between 0.5 and 5 eV, but rises to 37 μm² per μm³ by 5 eV. The sphere's plasmon needs ε₁ near −3.5 and a small ε₂."]}, "run_times": {"this_property": ["r²SCAN single point with independent-particle optics (28 atoms, 6×6×6 k-mesh, 232 empty bands): 16 min on 16 vCPUs (AMD EPYC)."]}}